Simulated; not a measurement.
{"formula": "SrPb2OsO6", "space_group": "P2_1/c", "property": "relaxed structure and formation energy", "method": {"name": "r²SCAN", "program": "dft", "known_error": "On oxides and halides in our tests, it missed measured formation enthalpies by 0.07 eV per atom and volumes by 1% on average. Its competing phases and elements may have used any of our builds. Put on one zero, their energies agreed within 0.13 meV per atom in nine of ten, but about one magnetic run in fifty ended in another state."}, "notes": ["A learned potential took the relaxation's first steps, and DFT finished it. No distortion of lower symmetry was looked for, except any that an order of spins or orbitals brings, so the crystal may be unstable against one.", "The values with spin–orbit coupling rest on a further run, with no atom moved and the spins started along c. All the others leave it out. In our tests on four compounds of Pb, formation energies lay 0.12 eV per atom below measured enthalpies on average without the coupling, and 0.03 below with it.", "The hull is built from a list of measured and predicted phases of these elements, in the same method. Most of those were relaxed by a learned potential and then loosely by DFT, which in a few left the potential's cell as it was.", "In our tests the cohesive energies of 22 transition metals missed by 0.4 eV per atom on average, and a compound carries its elements' errors in proportion.", "Without spin–orbit coupling, which lowers free atoms of Tl, Pb, Bi and Po, the cohesive energy is too high.", "The states at the Fermi level are averaged over about 0.1 eV.", "A label such as O1 counts that element's sites, in the structure's order.", "The formation energy is relative to fcc Sr (ferromagnetic in r²SCAN, unlike the real metal; the moments lower that metal by about 8 meV per Sr atom), fcc Pb, hcp Os and O₂ molecules.", "Our list of phases has no other structure of this formula, so none was compared.", "Without a U, r²SCAN can turn an insulating oxide or halide with moments into a metal.", "The magnetic orders were compared without spin–orbit coupling, which is strong on Os, and can change which is lowest.", "r²SCAN can give a metal moments that are too large, or that the real one lacks, and can choose the wrong order."], "structure": {"cell": {"a": 5.606, "b": 6.364, "c": 10.115, "beta": 123.24}, "sites": [["Sr", "2a", 0, 0, 0], ["Pb", "4e", 0.2188, 0.0514, 0.7234], ["Os", "2d", 0.5, 0, 0.5], ["O", "4e", 0.1861, 0.1583, 0.4831], ["O", "4e", 0.2574, 0.7394, 0.9313], ["O", "4e", 0.3699, 0.0659, 0.2833]], "relaxed_in": "r²SCAN", "before_relaxation": {"source": "a calculated one from the Alexandria database", "space_group": "P2_1/c", "cell": {"a": 5.704, "b": 6.374, "c": 10.224, "beta": 123.31}, "sites": [["Sr", "2a", 0, 0, 0], ["Pb", "4e", 0.2202, 0.0487, 0.7245], ["Os", "2d", 0.5, 0, 0.5], ["O", "4e", 0.1849, 0.1598, 0.479], ["O", "4e", 0.2606, 0.7442, 0.9303], ["O", "4e", 0.3755, 0.0652, 0.2831]]}}, "values": {"formation_energy_eV_per_atom": -1.622, "energy_above_hull_meV_per_atom": 29, "cohesive_energy_eV_per_atom": 4.88, "band_gap_eV": 0.0, "states_at_fermi_level_per_eV_per_atom": 0.23, "unenhanced_sommerfeld_coefficient_mJ_per_K2_per_mol_of_atoms": 0.55, "density_g_per_cm3": 8.67, "volume_Å3_per_atom": 15.09, "magnetic_order": "ferromagnetic", "kind_of_order_is_decided_in_this_method": true, "net_moment_μB_per_formula_unit": 2.0, "formation_energy_with_spin_orbit_eV_per_atom": -1.567, "band_gap_with_spin_orbit_eV": 0.0, "states_at_fermi_level_with_spin_orbit_per_eV_per_atom": 0.23, "dimensions_of_bonding": 3, "is_polar": false, "nearest_neighbours_Å": {"Os–O": 1.9, "Pb–O": 2.43, "Sr–O": 2.46}, "neighbours": {"Sr": "6 O (2 at 2.46, 2 at 2.48 and 2 at 2.53 Å) [SrO₆ octahedron, angles 77 to 103°]", "Pb": "6 O at 2.43 to 2.81 Å [3 more O at 3.30 to 3.37 Å]", "Os": "6 O (2 at 1.90, 2 at 1.94 and 2 at 1.95 Å) [OsO₆ octahedron]", "O1": "1 Os at 1.95 Å, 2 Pb at 2.43 and 2.47 Å and 1 Sr at 2.46 Å", "O2": "1 Os at 1.90 Å, 1 Sr at 2.53 Å and 2 Pb at 2.54 and 2.81 Å", "O3": "1 Os at 1.94 Å, 2 Pb at 2.46 and 2.54 Å and 1 Sr at 2.48 Å"}, "shortest_distances_of_other_pairs_Å": {"Pb–Os": 3.39, "Sr–Pb": 3.42, "Pb–Pb": 3.84}, "lowest_mixture_of_other_formulas": [{"formula": "Sr7Os4O19", "space_group": "C2/m", "share_of_atoms": 0.429, "formation_energy_eV_per_atom": -2.215, "structure_is_from": "OQMD"}, {"formula": "Pb2OsO5", "space_group": "Immm", "share_of_atoms": 0.343, "formation_energy_eV_per_atom": -1.216, "structure_is_by_analogy": true}, {"formula": "PbO", "space_group": "P4/nmm", "share_of_atoms": 0.229, "formation_energy_eV_per_atom": -1.248, "structure_is_from": "the Materials Project"}], "energy_above_that_mixture_meV_per_atom": 29}, "notes_on_the_results": {"notes": ["Through its 6 O, Sr shares faces with 2 Pb, and corners with 6 Pb and 6 Os. Through its 6 O, Pb shares a face with 1 Sr, edges with 1 Pb and 2 Os, and corners with 3 Sr, 4 Pb (Pb–O–Pb 104 to 119°) and 2 Os. Through its 6 O, Os shares edges with 4 Pb, and corners with 6 Sr and 4 Pb.", "It has no gap, as the valence and conduction bands overlap, by at least 0.41 eV.", "With spin–orbit coupling it has no gap, as the valence and conduction bands, of both spins together, overlap by at least 0.26 eV. Without it there is none, as they overlap by at least 0.41 eV. The two overlaps come from different k-points, so a change in them needn't all be the coupling's."]}, "run_times": {"relaxation_and_ground_state": ["The learned potential PET-MAD, first guess at the structure, which DFT may not use (20 atoms): 13 s on 4 vCPUs (AMD EPYC).", "r²SCAN single point, 2 runs (20 atoms): 26 s (72 k-points, light settings) and 32 s (36 k-points, spin-polarised) on 4 vCPUs (Intel Xeon).", "r²SCAN single point, 19 runs (spin-polarised): from 5 s (20 atoms, 72 k-points, light settings) to 4.4 min (80 atoms, 96 k-points) on 16 vCPUs, summing to 16 min.", "r²SCAN relaxation, 4 runs (spin-polarised): from 22 s (20 atoms, 126 k-points, 8 steps) to 4.2 min (80 atoms, 36 k-points, 5 steps) on 16 vCPUs, summing to 9.8 min.", "r²SCAN single point with band energies, 3 runs (20 atoms, 384 k-points, spin-polarised): from 45 s (bands at 224 k-points) to 70 s (bands at 10 k-points) on 16 vCPUs, summing to 2.9 min.", "r²SCAN single point with density of states (20 atoms, 80 k-points, 640-point k-mesh for the density of states, spin-polarised): 47 s on 16 vCPUs (Intel Xeon).", "r²SCAN+SOC single point with density of states (20 atoms, 80 k-points, 640-point k-mesh for the density of states): 67 s on 16 vCPUs (AMD EPYC).", "r²SCAN+SOC single point with band energies (20 atoms, 80 k-points, bands at 19 k-points): 84 s on 16 vCPUs (Intel Xeon).", "Together these used 8.6 vCPU-hours."]}}